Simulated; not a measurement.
{"formula": "TmBi", "space_group": "Fm-3m", "property": "Seebeck coefficient against doping and temperature", "of": {"carriers": "holes"}, "method": {"name": "Boltzmann equation at a constant relaxation time, on HSE06's bands without spin–orbit coupling, as our own script fitted them to its levels and r²SCAN's", "program": "Our DFT code and BoltzTraP2 26.3.1", "known_error": "In our tests on five undoped semimetals at 300 K, it had the wrong sign in two, and missed the measured coefficients by 8 to 79 μV/K, while it gave another, Fe₂VAl, a false gap of about 1 eV. In later tests with our DFT code on ScAs and WSi₂, whose bands overlap by over 1 eV, it had the right signs, and missed their small coefficients by up to 7 μV/K. Our only test on a doped crystal whose bands overlap by over 0.1 eV in r²SCAN was Cu₃SbSe₄, which is really a semiconductor, and there it missed measured coefficients by up to 370 μV/K. Those tests were with spin–orbit coupling."}, "notes": ["Each mass is that of one parabolic band with as many holes and the same conductivity or Seebeck coefficient. Those are of the holes alone, and count the undoped crystal's own among them.", "While one sign of carrier conducts, the coefficient depends on how the relaxation time changes with energy, and not on its length. The second set of values has scattering in proportion to the density of states, which in doped crystals missed measurements by more, nearly always falling short, and sometimes had the wrong sign. Among undoped semimetals it had the measured sign in CoSi, NbP, NbAs, TaAs and ScAs, but on r²SCAN's bands not in Fe₂VAl.", "Doping only moves the Fermi level in the static crystal's bands, which is crude at 10²¹ per cm³. Phonon drag and polarons are left out, and whether the crystal can be so doped or so heated isn't calculated.", "The remaining notes are on the crystal's structure and ground state.", "Tm is calculated as trivalent, with its 4f electrons held in the core, so their moment and levels are left out. Its PAW file is pslibrary's, regenerated with an added f projector that was set by agreement with VASP.", "The ground state's values with spin–orbit coupling are our DFT code's without it, plus the changes that VASP finds in r²SCAN, since our DFT code can't add it with our PAW files that hold 4f electrons in the core."], "caution": "Some of these results are doubtful; see the notes after them.", "values": {"net_doping_per_cm3": [1e+18, 1e+19, 1e+20, 1e+21], "seebeck_coefficient_microvolt_per_K": {"300 K": [-5, -5, -5, 6], "600 K": [-11, -11, -9, 11], "900 K": [-15, -15, -13, 15]}, "seebeck_coefficient_with_scattering_by_density_of_states_microvolt_per_K": {"300 K": [-1, -1, 0, 7], "600 K": [-1, -1, 0, 8], "900 K": [0, 0, 1, 6]}, "conductivity_over_relaxation_time_1e18_per_ohm_m_s": {"300 K": [110, 110, 110, 110], "600 K": [110, 110, 110, 110], "900 K": [110, 110, 110, 110]}, "undoped_seebeck_coefficient_microvolt_per_K": {"300 K": -5, "600 K": -11, "900 K": -15}, "undoped_seebeck_coefficient_with_scattering_by_density_of_states_microvolt_per_K": {"300 K": -1, "600 K": -1, "900 K": 0}, "undoped_conductivity_over_relaxation_time_1e18_per_ohm_m_s": {"300 K": 110, "600 K": 110, "900 K": 110}, "undoped_carriers_of_each_sign_per_cm3": {"300 K": 4.1e+20, "600 K": 4.2e+20, "900 K": 4.5e+20}, "fermi_level_below_the_valence_band_top_eV": {"300 K": [0.69, 0.69, 0.72, 1.01], "600 K": [0.69, 0.69, 0.72, 1.0], "900 K": [0.69, 0.7, 0.72, 1.0]}, "conductivity_mass_in_electron_masses": {"300 K": [0.21, 0.21, 0.21, 0.28], "600 K": [0.21, 0.21, 0.22, 0.28], "900 K": [0.22, 0.22, 0.23, 0.29]}, "seebeck_mass_in_electron_masses": {"300 K": [0.31, 0.31, 0.31, 0.4], "600 K": [0.31, 0.31, 0.32, 0.39], "900 K": [0.32, 0.32, 0.32, 0.39]}, "highest_power_factor_over_relaxation_time_1e10_W_per_m_K2_s": {"300 K": 0.36, "600 K": 1.3, "900 K": 2.4}, "doping_at_that_power_factor_per_cm3": {"300 K": 1e+21, "600 K": 1e+21, "900 K": 1e+21}, "seebeck_coefficient_at_that_power_factor_microvolt_per_K": {"300 K": 6, "600 K": 11, "900 K": 15}, "overlap_of_these_bands_eV": 1.05}, "structure": {"cell": {"a": 6.195}, "sites": [["Tm", "4a", 0, 0, 0], ["Bi", "4b", 0.5, 0.5, 0.5]], "relaxed_in": "r²SCAN+rVV10", "starting_structure": "a calculated one from the Materials Project"}, "ground_state": {"method": "r²SCAN+rVV10", "program": "our DFT code", "energy_above_hull_meV_per_atom": 0, "magnetic_order_without_4f_moments": "none"}, "notes_on_the_results": {"notes": ["The bands are r²SCAN's, corrected by a fit to HSE06's own levels at 58 k-points. Near the edges the fit misses a point that is left out of it by about 1 meV, on average.", "The bands have an overlap of 1.05 eV, against an overlap of 1.03 eV in r²SCAN. A narrow gap or an overlap can change much with the method, and these results with it. The 4f electrons of Tm are held in the core. That leaves out their moments, which would scatter the carriers, and their levels, which may lie in the gap and trap them.", "Within 0.3 eV of their top, the valence bands have maxima at Γ (one valley, shared by 3 bands).", "These bands leave out spin–orbit coupling, which our DFT code can't give with the PAW files that we made to hold 4f in the core. It would change the coefficient wherever it splits or moves a band's edge, and may well split the holes', which several bands share. In VASP's r²SCAN, the bands have an overlap of 1.51 eV with it, and an overlap of 1.02 eV without.", "BoltzTraP2 interpolated the bands from 599 k-points that symmetry leaves distinct, and misses further points in and around the overlap by about 2 meV.", "If the real crystal has a gap, even HSE06 may leave it too narrow or closed, since the structure was relaxed without one, which can move the bonds that set it.", "The undoped crystal's own electrons and holes change the coefficient by 10 μV/K or more up to 10²⁰ per cm³ at 300 K, up to 10²¹ at 600 K and up to 10²¹ at 900 K, and the second set's often at heavier doping and lower temperature too. Those values, of which some even have their sign reversed, hang on the overlap, and on giving electrons and holes the same relaxation time.", "The undoped values hang on the overlap, and the coefficient above all on the assumption that electrons and holes have the same relaxation time.", "The highest power factor is sought among the dopings of 10¹⁷ to 10²¹ per cm³ that give the coefficient the carriers' own sign, and leave the Fermi level within 0.5 eV of the overlap. At 300, 600 and 900 K it is still rising at one of those limits. At 300, 600 and 900 K its coefficient is under 100 μV/K in size, so the carriers' own conduction of heat would leave a poor thermoelectric."]}, "run_times": {"this_property": ["Our DFT code, r²SCAN single point, 2 runs (2 atoms): 6 s (6×6×6 k-mesh) and 10 s (15×15×15 k-mesh) on 4 vCPUs (Intel Xeon).", "Our DFT code, r²SCAN single point with band energies, 8 runs (2 atoms): from 7 s (1,024 k-points, bands at 10 k-points) to 13 s (1,024 k-points, bands at 244 k-points) on 4 vCPUs (Intel Xeon), summing to 74 s.", "Gaussian-process model of a hybrid's correction to the bands, 3 runs: 2 to 3 s each on 4 vCPUs (AMD EPYC), summing to 7 s.", "Our DFT code, HSE06 single point with band energies, 2 runs (2 atoms, 5×5×5 k-mesh, light settings): 44 s (bands at 20 k-points) and 73 s (bands at 28 k-points) on 16 vCPUs (Intel Xeon).", "BoltzTraP2, band interpolation and Boltzmann transport (2 atoms, 6 bands, 599 irreducible k-points): 45 s on 4 vCPUs (AMD EPYC).", "BoltzTraP2, band interpolation and search for valleys (2 atoms, 6 bands, 599 irreducible k-points): 50 s on 4 vCPUs (AMD EPYC).", "Together these used 44 vCPU-minutes."]}}